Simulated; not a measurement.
{"formula": "MgIn2GaSn2", "space_group": "Ibam", "property": "plasma frequency and Fermi velocity", "method": {"name": "r²SCAN", "program": "The DFT code and BoltzTraP2 26.3.1", "known_error": "In our tests on 28 metals, its plasma frequencies missed the measured ones by 13% in the median and were mostly too high, most of all in the magnets Fe and FeSn, at 1.7 and 2.6 times the measured."}, "notes": ["BoltzTraP2 interpolated the bands from 13328 irreducible k-points. The sums over the Fermi surface are at 300 K, without spin–orbit coupling. The plasma frequency is Drude's, unscreened. All electrons are taken to have one mean free path λ, which isn't calculated. Correlations that make electrons heavier are left out.", "The remaining notes are on the crystal's structure and ground state.", "r²SCAN puts grey tin, the reference for Sn, about 0.1 eV per atom too far below white tin, the metal (against the real difference in Mehl et al., arXiv:2010.07168). So a metal's formation energy can be about 0.1 eV too high for each Sn atom, as our fit to measured intermetallics also finds, with a wide scatter. That changes its energy above the hull only where elemental Sn is a competing phase."], "structure": {"cell": {"a": 6.391, "b": 14.441, "c": 6.588}, "sites": [["Mg", "4a", 0, 0, 0.25], ["In", "8j", 0.237, 0.1653, 0], ["Ga", "4b", 0.5, 0, 0.25], ["Sn", "8j", 0.2306, 0.3718, 0]], "relaxed_in": "r²SCAN", "starting_structure": "a calculated one from the Alexandria database"}, "values": {"plasma_frequency_eV": 5.19, "rms_fermi_velocity_1e5_m_per_s": 8.89, "resistivity_times_mean_free_path_1e-16_ohm_m2": 17.6, "lowest_plasma_frequency_eV": 3.89, "highest_plasma_frequency_eV": 5.93, "resistivity_times_mean_free_path_along_best_axis_1e-16_ohm_m2": 14.1, "resistivity_times_mean_free_path_along_worst_axis_1e-16_ohm_m2": 27.5}, "ground_state": {"method": "r²SCAN", "program": "dft", "energy_above_hull_meV_per_atom": 81, "magnetic_order": "none"}, "notes_on_the_results": {"notes": ["The plasma frequency is 5.93 eV along a, 5.53 along c and 3.89 along b, with a root mean square of 5.19. On their own k-mesh, these sums have 0.33 states per eV and atom at the Fermi level.", "The resistivity times λ is 14.1 × 10⁻¹⁶ Ω m² along a, 15.9 along c and 27.5 along b, with a harmonic mean of 17.6."]}, "run_times": {"this_property": ["r²SCAN single point with band energies, 23 runs (12 atoms, 147 k-points): from 9 s (bands at 132 k-points) to 3.0 min (bands at 1,904 k-points) on 16 vCPUs, summing to 25 min.", "BoltzTraP2, band interpolation and Boltzmann transport, 5 runs (12 atoms, 6 bands): from 4 s (54 irreducible k-points) to 37 s (2,226 irreducible k-points) on 4 vCPUs (AMD EPYC), summing to 71 s.", "BoltzTraP2, band interpolation and Boltzmann transport, 2 runs (12 atoms, 6 bands): 2.1 min (6,482 irreducible k-points) and 16 min (13,328 irreducible k-points) on 32 vCPUs (AMD EPYC).", "Together these used 16 vCPU-hours."]}}